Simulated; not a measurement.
{"formula": "ZrCuSi", "space_group": "Pnma", "property": "electric field gradients and quadrupole couplings", "method": {"name": "r²SCAN", "program": "dft", "known_error": "In our tests on 74 crystals, 83 quadrupole couplings of various elements lay typically 10% from the measured ones, and within 25% four times in five, though small ones can be far off."}, "notes": ["The gradients are for atoms at rest. Vzz is the tensor's principal value of largest size. A coupling is the size of eQVzz/h, for the isotope's tabulated quadrupole moment Q (Stone, IAEA, INDC(NDS)-0833, 2021)."], "caution": "Some of these results are doubtful; see the notes after them.", "structure": {"cell": {"a": 6.509, "b": 3.928, "c": 7.24}, "sites": [["Zr", "4c", 0.0078, 0.25, 0.196], ["Cu", "4c", 0.1728, 0.25, 0.5775], ["Si", "4c", 0.2807, 0.25, 0.9014]], "relaxed_in": "r²SCAN", "starting_structure": "a calculated one from the Materials Project"}, "values": {"sites": {"Zr": {"Vzz_1e21_V_per_m2": -4.09, "asymmetry": 0.49, "isotope": "91Zr", "quadrupole_coupling_size_MHz": 17.4, "highest_NQR_line_MHz": 5.01}, "Cu": {"Vzz_1e21_V_per_m2": 1.61, "asymmetry": 0.56, "Vzz_axis": "at 74° to its shortest bond (to Si)", "isotope": "63Cu", "quadrupole_coupling_size_MHz": 8.55, "highest_NQR_line_MHz": 4.49}, "Si": {"Vzz_1e21_V_per_m2": 2.95, "asymmetry": 0.16}}}, "ground_state": {"method": "r²SCAN", "program": "dft", "energy_above_hull_meV_per_atom": 0, "magnetic_order": "none"}, "notes_on_the_results": {"notes": ["By Löwdin's projections, Cu's d orbitals hold 9.65 electrons, and dxy + dx²−y² − (dxz + dyz)/2 − dz² is −0.02, with z along the axis of Vzz. These counts move charge from anions to cations, so they compare only between sites with like neighbours, and to about 0.03 electron. A positive imbalance makes Vzz more positive, but uneven p orbitals, which aren't counted, often outweigh it.", "At Zr and Si, a coarser mesh of k-points may change the gradient by up to a quarter, or by 0.04 × 10²¹ V/m² where it is small."]}, "run_times": {"this_property": ["r²SCAN single point with electric field gradients (12 atoms, 1,008 k-points): 10 s on 16 vCPUs (AMD EPYC).", "r²SCAN single point with electric field gradients (12 atoms, 450 k-points): 13 s on 4 vCPUs (AMD EPYC).", "r²SCAN single point (12 atoms, 450 k-points): 19 s on 4 vCPUs (AMD EPYC).", "Together these used 4.8 vCPU-minutes."]}}